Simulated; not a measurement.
{"formula": "Ce2RhN3", "space_group": "Immm", "property": "orbital make-up of the electronic states", "method": {"name": "r²SCAN, with Löwdin's projections of the states", "program": "our DFT code", "known_error": "In our tests on 61 crystals, our DFT code and VASP agreed within 0.05 eV on a centre and 1 point on a share nine times in ten, but another choice of orbitals often changes a share by 10 to 60% of itself, and typically moves a centre by 0.1 eV, or by 0.3 for an early metal's d and 0.7 for a metal's p."}, "notes": ["Our DFT code projects the states on free atoms' orbitals, made orthogonal by Löwdin's method, and our own script averages over energy, so counts and shares are approximate.", "A shell's centre is the mean energy of the middle 80% of its filled states, over all its element's atoms, and its marks are the means around their 10% and 90% points. Its count includes its share of the bonds, so a formally empty shell has one too.", "What a shell has below the lowest energy that is counted, as in the 2s bands of N, O and F, is left out, so its count can be short.", "Energies are from the Fermi level, and states are counted down to −12 eV. A shell may have gaps between its marks, so its centre is a mean and needn't be a level. Weight in a distant band can pull a mark far out, and the centre too.", "Densities of states are of both spins, and are converged to about 5%, except beside narrow peaks and in dips. Those at the Fermi level are averaged over about 0.1 eV, so beside a steep edge they take in its tail.", "The rest of the states lies in shells that aren't named, such as most elements' outer s, or in no orbital, as between the atoms. Most metals' empty p shells aren't projected on, so their neighbours' counts and shares take in part of that weight.", "The d shell of Ce is wide enough to take in part of the neighbours' states, so its weight in the filled states and at the Fermi level can be too high.", "These states are calculated without spin–orbit coupling, which would split Ce 4f.", "The remaining notes are on the crystal's structure and ground state.", "r²SCAN leaves the 4f electron of trivalent Ce at the Fermi level, which can make an insulator a metal. A partly filled 4f shell has several states in r²SCAN, and a calculation can end in one that is up to 0.1 eV per atom above the lowest."], "structure": {"cell": {"a": 3.439, "b": 3.92, "c": 12.344}, "sites": [["Ce", "4i", 0, 0, 0.3544], ["Rh", "2a", 0, 0, 0], ["N", "2d", 0.5, 0, 0.5], ["N", "4i", 0, 0, 0.1704]], "relaxed_in": "r²SCAN", "starting_structure": "a calculated one, made by putting other elements into a structure from the Materials Project or the Crystallography Open Database and relaxing it with the learned potential PET-OMat"}, "values": {"filled_shells": {"Ce 5d": {"electrons_per_atom": 1.7, "centre_eV": -3.43, "lower_mark_eV": -5.4, "upper_mark_eV": -1.2}, "Ce 4f": {"electrons_per_atom": 1.0, "centre_eV": -1.57, "lower_mark_eV": -3.8, "upper_mark_eV": -0.2}, "Rh 4d": {"electrons_per_atom": 7.6, "centre_eV": -3.11, "lower_mark_eV": -5.7, "upper_mark_eV": -0.8}, "N 2p": {"electrons_per_atom": 3.9, "centre_eV": -3.53, "lower_mark_eV": -5.7, "upper_mark_eV": -1.4}}, "states_at_the_fermi_level_per_eV_per_atom": 0.47, "mean_states_per_eV_per_atom_in_ranges_from_the_fermi_level": {"−1.5 to 0 eV": 0.56, "−0.3 to 0 eV": 0.44, "0 to 0.3 eV": 0.83, "0 to 1.5 eV": 3.09}, "shares_at_the_fermi_level_percent": {"Ce 4f": 55, "Rh 4d": 19, "Ce 5d": 14, "N 2p": 11, "the rest": 2}, "states_at_the_fermi_level_per_eV_per_atom_of_its_element": {"Ce 5d": 0.19, "Ce 4f": 0.77, "Rh 4d": 0.53, "N 2p": 0.11}}, "ground_state": {"method": "r²SCAN", "program": "our DFT code", "energy_above_hull_meV_per_atom": 0, "magnetic_order": "none"}, "notes_on_the_results": {"notes": ["Within 1.5 eV of the Fermi level the density of states, per eV and atom and averaged over about 0.1 eV, is highest (8.20) at +0.65 eV. It stays above half of that from +0.48 to +0.88 eV. Within 1.5 eV of the Fermi level it is lowest (0.35) at −0.35 eV."]}, "run_times": {"this_property": ["Our DFT code, r²SCAN single point with density of states (6 atoms, 11×11×11 k-mesh, 20×20×20 k-mesh for the density of states): 31 s on 16 vCPUs (Intel Xeon)."]}}